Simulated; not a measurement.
{"reaction": "MgCl(NMe2) → MgCl + NMe2", "what": "Loss of NMe2 from chloro(dimethylamido)magnesium as a radical, in the gas", "ligands": {"NMe2": "dimethylamido"}, "about": "Each species is calculated as one uncharged molecule in vacuum, in its lowest form found, whatever its form in a real solid, liquid or vapour. Molecules are chosen to fill series, and some have never been made.", "series": ["Loss of NMe2 from MCl(NMe2) as a radical, in the gas", "Loss of X from MgClX as a radical, in the gas", "Loss of NMe2 from Mg(NMe2)Z as a radical, in the gas"], "method": {"program": "The DFT code, in Gaussian basis sets, with all electrons and scalar relativity (X2C).", "structures": "Shapes, conformers and spins were searched with the learned potential OrbMol-v2. The lowest few of each spin were then relaxed in PBE0-D3(BJ), which also gave the harmonic vibrations. That used x2c-TZVPPall on C and H, and the energies' basis on other atoms.", "energies": "Single points on those structures, each with a search for lower electronic states, in x2c-TZVPPall (quadruple zeta from K on) with added diffuse functions, and with no counterpoise correction. Open shells are unrestricted, and so is a singlet where that lowers it. Each species has the spin that is lowest in ωB97M-V, which is the main method. ωB97M(2) is a double hybrid.", "CCSD(T)": "On restricted Hartree–Fock orbitals, in x2c-TZVPPall, plus MP2's change on going to x2c-QZVPPall with added diffuse functions. Hf to Hg instead have cc-pwCVTZ-PP and cc-pwCVQZ-PP, with core potentials. The valence is correlated, with any shells just under it, and the rest is frozen. It isn't extrapolated to a complete basis.", "thermal_terms": "An ideal gas at 1 bar, of rigid rotors with PBE0-D3(BJ)'s unscaled harmonic vibrations. The entropy of modes under about 100 cm⁻¹ is damped by Grimme's formula. Only one conformer counts, so entropies and free energies of floppy molecules are rough. All the methods share these terms, and the spin–orbit shift.", "charges_and_bond_orders": "Intrinsic charges and spin populations come from the DFT code's own form of intrinsic atomic orbitals, and bond orders are Wiberg–Mayer indices in similar orbitals.", "spin_orbit_coupling": "Only degenerate radicals' first-order lowering is counted, from their PBE0 orbitals, or for a free atom from the DFT code's built-in PBE atom."}, "check_against_measurements": "This reaction counts as unchecked, as the check had too few cases like it. On 36 measured main-group bond enthalpies (nearly all to H, halogens or alkyls, and none of them to Ga or In), ωB97M-V is off by a mean of 10 kJ/mol (3.1%), and passes the marks that were set beforehand.", "check_of_the_search": "Of 139 random reactions that were searched again, with 2.5 times the effort and other random starts, 0 of 263 species and 2 of 32 saddles came out over 4 kJ/mol lower. The largest fall in a barrier was 41 kJ/mol (13%). The reaction enthalpies moved by a mean of 0.1 kJ/mol (0.04%). That leaves out 1 whose repeat hadn't ended.", "products_less_reactants": {"enthalpy_at_298_K_kJ_per_mol": {"ωB97M-V": 281.0, "PBE0-D3(BJ)": 256.3, "r²SCAN-D4": 248.8, "ωB97M(2)": 270.3, "CCSD(T)": 283.7}, "agreement": "The 5 values agree on its sign. They span 35 kJ/mol, or 12% of ωB97M-V's.", "its_parts_kJ_per_mol": {"ωB97M-V electronic energy": 289.4, "spin–orbit shift": 0.0, "PBE0-D3(BJ) zero-point energy": -10.5, "heating to 298 K": 2.1}, "PBE0-D3(BJ)_entropy_at_298_K_J_per_mol_K": 161, "ωB97M-V_Gibbs_energy_at_1_bar_kJ_per_mol": {"298 K": 233, "500 K": 200, "700 K": 167}, "D3(BJ)_dispersion's_part_of_PBE0's_value_kJ_per_mol": 5.9}, "the_broken_bond_in_PBE0-D3(BJ)": {"ligand": "NMe2", "distances_Å": {"Mg–N": 1.882}, "bond_order": 0.39, "relaxed_force_constant_N_per_m": 280, "ligand's_intrinsic_charge_e": -0.8, "ligand's_Bader_charge_e": -0.83, "electronic_energy_to_part_the_unrelaxed_fragments_kJ_per_mol": 265, "their_relaxation_afterwards_kJ_per_mol": {"the rest": 0, "the ligand": -2}}, "ceilings_on_the_rate": {"method": "A rough ceiling, as no path was searched: the equilibrium constant, times the rate at which the two products would rejoin if every collision of hard spheres 5 Å across did so, and at most kT/h. A barrier to rejoining, a change of spin or the need to line up makes the real rate lower, perhaps by powers of ten. It's the forward rate alone, in the high-pressure limit, so a small molecule at a reactor's pressure can be far slower, and a surface far faster. The rates aren't checked against measurements, and an error of 10 kJ/mol changes one 8-fold at 300 °C. The methods share their entropies, whose error can be tenfold too, and isn't in the spread.", "200 °C": {"log10_of_the_rate_per_s": {"ωB97M-V": -12.7, "PBE0-D3(BJ)": -9.9, "r²SCAN-D4": -9.1, "ωB97M(2)": -11.5, "CCSD(T)": -13.0}, "spread_across_methods_in_powers_of_ten": 3.9, "in_ωB97M-V": {"set_by": "the products' parting", "ΔH_kJ_per_mol": 280, "log10_of_the_prefactor_of_exp(−ΔH/RT)_per_s": 18.3}}, "300 °C": {"log10_of_the_rate_per_s": {"ωB97M-V": -7.3, "PBE0-D3(BJ)": -5.0, "r²SCAN-D4": -4.3, "ωB97M(2)": -6.3, "CCSD(T)": -7.5}, "spread_across_methods_in_powers_of_ten": 3.2, "in_ωB97M-V": {"set_by": "the products' parting", "ΔH_kJ_per_mol": 279, "log10_of_the_prefactor_of_exp(−ΔH/RT)_per_s": 18.2}}, "400 °C": {"log10_of_the_rate_per_s": {"ωB97M-V": -3.5, "PBE0-D3(BJ)": -1.6, "r²SCAN-D4": -1.0, "ωB97M(2)": -2.7, "CCSD(T)": -3.7}, "spread_across_methods_in_powers_of_ten": 2.7, "in_ωB97M-V": {"set_by": "the products' parting", "ΔH_kJ_per_mol": 279, "log10_of_the_prefactor_of_exp(−ΔH/RT)_per_s": 18.1}}}, "species": [{"species": "MgCl(NMe2)", "name": "chloro(dimethylamido)magnesium", "formula": "C2H6ClMgN", "spin": "singlet", "starts_relaxed": {"by the learned potential": 24, "by DFT, until clearly higher": 1}, "in_PBE0-D3(BJ)": {"bonds_to_the_centre": [{"ligand": "Cl", "count": 1, "distances_Å": {"Mg–Cl": 2.183}, "bond_order": 0.38, "relaxed_force_constant_N_per_m": 199, "ligand's_intrinsic_charge_e": -0.81}, {"ligand": "NMe2", "count": 1, "distances_Å": {"Mg–N": 1.882}, "bond_order": 0.39, "relaxed_force_constant_N_per_m": 280, "ligand's_intrinsic_charge_e": -0.8}], "angles_degrees": {"Cl–Mg–N": [180]}, "centre's_charge_e": {"intrinsic": 1.61, "Bader": 1.69}, "dipole_moment_D": 1.82, "highest_filled_level_eV": -5.75, "orbital_gap_eV": 4.41, "zero_point_energy_kJ_per_mol": 215.9, "entropy_at_298_K_J_per_mol_K": 352, "strongest_harmonic_infrared_bands_[cm⁻¹,km/mol]": [[662, 92], [1015, 107], [2944, 260], [2964, 134], [3060, 90]], "atoms_Å": "Mg 0.000 0.000 0.000; Cl -1.737 1.050 -0.801; C 1.524 -1.622 1.941; N 1.497 -0.906 0.693; C 2.777 -0.977 0.036; H 2.276 -1.217 2.638; H 0.558 -1.578 2.454; H 1.766 -2.689 1.804; H 2.773 -0.436 -0.916; H 3.075 -2.014 -0.185; H 3.584 -0.542 0.648"}}, {"species": "MgCl", "name": "magnesium monochloride", "formula": "ClMg", "spin": "doublet", "⟨S²⟩_in_ωB97M-V": 0.751, "starts_relaxed": {"by the learned potential": 8, "by DFT, until clearly higher": 1}, "in_PBE0-D3(BJ)": {"bonds_to_the_centre": [{"ligand": "Cl", "count": 1, "distances_Å": {"Mg–Cl": 2.211}, "bond_order": 0.33, "relaxed_force_constant_N_per_m": 173, "ligand's_intrinsic_charge_e": -0.87}], "centre's_charge_e": {"intrinsic": 0.87, "Bader": 0.87}, "centre's_intrinsic_spin_population": 0.88, "dipole_moment_D": 3.41, "highest_filled_level_eV": -5.79, "orbital_gap_eV": 2.95, "zero_point_energy_kJ_per_mol": 2.7, "entropy_at_298_K_J_per_mol_K": 234, "strongest_harmonic_infrared_bands_[cm⁻¹,km/mol]": [[452, 73]], "atoms_Å": "Mg 0.000 0.000 0.000; Cl 0.024 0.766 2.074"}}, {"species": "NMe2", "name": "dimethylaminyl radical", "formula": "C2H6N", "smiles": "C[N]C", "spin": "doublet", "⟨S²⟩_in_ωB97M-V": 0.754}], "run_times": ["search over shapes, conformers and spins, with the learned potential OrbMol-v2, 3 runs (2 to 11 atoms): 11 to 36 s each on 4 vCPUs (AMD EPYC).", "PBE0-D3(BJ) relaxations and vibrations, in the DFT code, 3 runs (2 to 11 atoms): 16 to 72 s each on 4 vCPUs (AMD EPYC).", "single points in four functionals, with PBE0's charges and bond orders, in the DFT code, 3 runs (2 to 11 atoms): 14 to 102 s each on 4 vCPUs (AMD EPYC).", "CCSD(T) in a triple-zeta basis, and MP2 in a quadruple-zeta one, in the DFT code (11 atoms): 27 s on 16 vCPUs (AMD EPYC).", "CCSD(T) in a triple-zeta basis, and MP2 in a quadruple-zeta one, in the DFT code (2 atoms): 9 s on 4 vCPUs (AMD EPYC).", "CCSD(T) in a triple-zeta basis, and MP2 in a quadruple-zeta one, in the DFT code (9 atoms): 28 s on 8 vCPUs (AMD EPYC).", "PBE0-D3(BJ) single points of the two unrelaxed fragments, in the DFT code (2 atoms): 10 s on 4 vCPUs (AMD EPYC)."]}